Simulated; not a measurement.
{"formula": "AuCrO2", "space_group": "R-3m", "property": "electric field gradients and quadrupole couplings", "method": {"name": "r²SCAN+U (U = 1 eV on Cr)", "program": "dft", "known_error": "These runs use the DFT code's usual PAW data, as the ground state did."}, "notes": ["The gradients are for atoms at rest. Vzz is the tensor's principal value of largest size. A coupling is the size of eQVzz/h, for the isotope's tabulated quadrupole moment Q (Stone, IAEA, INDC(NDS)-0833, 2021).", "Spin–orbit coupling is left out, which can move the gradients at and beside Au. In our tests it moved some heavy elements' by next to nothing, and Bi's in Bi₂Se₃ by over half.", "The gradients are those of the magnetic state, whose order, uneven filling of the orbitals or slight distortion can give a site a gradient or an asymmetry that the structure's symmetry forbids. Where it makes a site's atoms differ, the largest is given. An NQR line leaves out the hyperfine field of that order, which would split it.", "The remaining notes are on the crystal's structure and ground state.", "In our tests on oxides, the gap in r²SCAN with a U missed measured ones by 0.5 eV on average, and was about as often too wide as too narrow.", "With spin–orbit coupling a gap in r²SCAN+U is usually too narrow, so it needn't be nearer the real one than the gap without.", "r²SCAN+U can choose the wrong magnetic order, or give one to a crystal that really has none."], "structure": {"cell": {"a": 3.019, "c": 18.325}, "sites": [["Au", "3a", 0, 0, 0], ["Cr", "3b", 0, 0, 0.5], ["O", "6c", 0, 0, 0.1133]], "relaxed_in": "r²SCAN+U (U = 1 eV on Cr)", "starting_structure": "a calculated one from the Open Quantum Materials Database"}, "values": {"sites": {"Au": {"Vzz_1e21_V_per_m2": -19.3, "asymmetry": 0.0, "Vzz_axis": "along c (towards a neighbouring O)", "isotope": "197Au", "quadrupole_coupling_size_MHz": 255, "highest_NQR_line_MHz": 128}, "Cr": {"Vzz_1e21_V_per_m2": 2.38, "asymmetry": 0.0, "isotope": "53Cr", "quadrupole_coupling_size_MHz": 8.63, "highest_NQR_line_MHz": 4.32}, "O": {"Vzz_1e21_V_per_m2": 5.47, "asymmetry": 0.0, "isotope": "17O", "quadrupole_coupling_size_MHz": 3.39, "highest_NQR_line_MHz": 1.02}}}, "ground_state": {"method": "r²SCAN+U", "program": "dft", "energy_above_hull_meV_per_atom": 0, "magnetic_order": "antiferromagnetic"}, "notes_on_the_results": {"notes": ["By Löwdin's projections in the DFT code, Au's d orbitals hold 9.58 electrons, and dxy + dx²−y² − (dxz + dyz)/2 − dz² is +0.32, with z along the axis of Vzz. These counts move charge from anions to cations, so they compare only between sites with like neighbours, and to about 0.03 electron. A positive imbalance makes Vzz more positive, but uneven p orbitals, which aren't counted, often outweigh it.", "The gradient at Au is less sure than the known error says. Those of linear gold(I) were 11 to 38% too small, and those of square-planar gold(III) up to 1.9 mm/s off, most of all where the measured one is near zero."]}, "run_times": {"this_property": ["r²SCAN+U single point with electric field gradients (8 atoms, 800 k-points, spin-polarised): 68 s on 4 vCPUs (Intel Xeon).", "r²SCAN+U single point (8 atoms, 800 k-points, spin-polarised): 39 s on 4 vCPUs (Intel Xeon).", "Together these used 7.1 vCPU-minutes."]}}